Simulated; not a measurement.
{"step": "cyclo[CH2CH2CH2CHCHCH]* → chd* + H*", "abbreviations": {"chd": "1,3-cyclohexadiene, C6H8"}, "face": "Mo(111)", "about": "Part of a network of reactions for the thermal atomic layer deposition of Mo on itself. The slab was cut from the crystal at rev-vdW-DF2's lattice (a = 3.149 Å), and is 9.7 Å thick, with its lowest 50% of atoms held. In rev-vdW-DF2 its surface energy is 8% above that of the lowest face that was tried, (110). In rev-vdW-DF2's tests of this slab with Cl, CO and an adatom, a finer k-mesh than the energies' moved an energy of adsorption by up to 0.03 eV (1.5%), a wider cell (where the site was the same) by 0.010 eV (0.6%), and more held layers by 0.06 eV (3.7%), where the percentages are of those energies' mean size.", "method": "Plane-wave PAW DFT in our DFT code. rev-vdW-DF2 made the structures and vibrations, from starts that learned potentials proposed, and r²SCAN+rVV10, optB88-vdW and RPBE are single points on those structures. optB88-vdW is close kin to rev-vdW-DF2, so their agreement shows little, and RPBE has no dispersion, so it binds large fragments too weakly. A star marks what is adsorbed. Each fragment is alone in its cell on a clean face, where a film that grows is crowded and rough. Energies are electronic, with no zero-point energy unless they say so. The slab is Mo84, with its lowest 42 atoms held, in a cell of 1.20 nm² by 27.5 Å, with a dipole correction. Its k-mesh is 2×2 shifted for structures and 3×3 shifted for energies, which are extrapolated from a Gaussian smearing of 0.2 eV. Each energy had a search for lower electronic states. rev-vdW-DF2's also tested for a magnet, and the other methods have spin only where it found one. Wavenumbers are with the slab held still, so by the reduced mass the stretch of a bond to one of its atoms is too low, by up to about half where that atom is much the lighter. Reactants and products are each at their lowest found, and apart, from runs that aren't among those timed here. Atoms count as bonded within 1.22 times the sum of their covalent radii plus 0.1 Å, and hollows of different stacking aren't told apart.", "search": "The learned potential PET-MAD began 18 scans and 40 guesses with the bonds half made, and refined the lowest, which it also tried at 24 other places. Another learned potential climbed from 32 copies of the lowest tops. DFT tried 4 of the lowest paths, and a lower one may exist. Moves between sites and conformers are taken to be faster than the step. One calculator jumped between all these structures, which is the likely cause of any warning on its trajectory's energy.", "known_errors": ["Against 15 barriers of small molecules on Ru, Rh, Ir and NiAl, derived from measurements (three are those of functionals that match molecular beams, one of them RPBE), the mean absolute error was 0.41 eV (46% of the mean size) in rev-vdW-DF2, 0.50 (55%) in r²SCAN+rVV10, 0.35 (39%) in optB88-vdW and 0.16 (18%) in RPBE. On average rev-vdW-DF2 put the 7 from the gas 0.56 eV (77%) too low, the 5 splittings on the surface 0.29 eV (31%) too low and the 3 recombinations 0.28 eV (22%) too high. In rev-vdW-DF2, 29 differences between them of over 0.2 eV (0.87 on average) were 58% off, and 86% had the right sign. So rev-vdW-DF2 missed our pass mark (0.2 eV and 25%, with differences under 50% off and 85% right in sign). RPBE met it. Trends between faces are barely tested. No measured case had a halogen, a precursor or a large ligand, or was on Mo or a silicide.", "A random 162 steps were searched again on PET-MAD alone, about three times as hard and from another seed. In rev-vdW-DF2 its top was over 0.1 eV lower (about 14% of a typical barrier) in 24, and that much higher in 11. Only 10 of the lower ones were converged saddles that lead to the products, and those were at most 0.5 eV lower.", "As a test of the program alone, VASP made r²SCAN+rVV10 single points on the same structures for 1099 steps of smaller fragments without spin. Its barriers differed from our DFT code's by a mean 0.004 eV (0.6% of their mean size), and by at most 0.03."], "outcome": "The top is a saddle that was converged on DFT's forces, with a negative curvature along its mode. DFT relaxations from its two sides gave the structures before and after it. Those could stop at 0.05 eV/Å, so either may be a shelf and no true minimum.", "top_above_the_reactants_eV": {"rev-vdW-DF2": 0.22, "r²SCAN+rVV10": 0.23, "optB88-vdW": 0.27, "RPBE": 0.35, "range": "0.13 eV, 49% of their mean size (0.05 eV without RPBE)"}, "reaction_energy_eV": {"rev-vdW-DF2": -0.42, "r²SCAN+rVV10": -0.48, "optB88-vdW": -0.37, "RPBE": -0.22, "range": "0.26 eV, 70% of their mean size (0.11 eV without RPBE)", "signs": "agree"}, "rates": {"about": "By transition-state theory, at kT/h over the highest in free energy of the top and the two sides, with no tunnelling, diffusion or count of equivalent paths. Where two fragments meet, a constant is per site, and is to be multiplied by both coverages. The adsorbate's atoms vibrate harmonically on a rigid slab, with imaginary modes and those under 50 cm⁻¹ raised to that, which understates the entropy of what is loosely bound.", "°C": [200, 300, 400], "forward": {"rev-vdW-DF2_zero_point_change_to_the_top_eV": -0.14, "rev-vdW-DF2_prefactor_over_the_top_at_300_°C_per_s": "8.6e+12", "log10_rate_constant_per_s": {"rev-vdW-DF2": [12.1, 12.3, 12.4], "r²SCAN+rVV10": [11.9, 12.2, 12.3], "optB88-vdW": [11.5, 11.8, 12.0], "RPBE": [10.6, 11.1, 11.4], "range": [1.5, 1.2, 1.0], "range_without_RPBE": [0.6, 0.5, 0.4]}}, "backward": {"rev-vdW-DF2_zero_point_change_to_the_top_eV": 0.01, "rev-vdW-DF2_prefactor_over_the_top_at_300_°C_per_s": "1.0e+13", "log10_rate_constant_per_s": {"rev-vdW-DF2": [6.1, 7.3, 8.2], "r²SCAN+rVV10": [5.3, 6.7, 7.6], "optB88-vdW": [6.0, 7.2, 8.1], "RPBE": [6.7, 7.9, 8.7], "range": [1.4, 1.2, 1.1], "range_without_RPBE": [0.8, 0.6, 0.6]}}}, "in_rev-vdW-DF2": {"apart": {"cyclo[CH2CH2CH2CHCHCH]*": "C to 2 Mo (×2); C to 1 Mo (×2); H to 1 Mo", "chd*": "C to 1 Mo (×3); C to 2 Mo (×2); H to 1 Mo (×2)", "H*": "H to 2 Mo"}, "along_the_path": {"before": {"eV_against_the_top_on_the_structures_mesh": -0.08, "parting_C5–H7_Å": 1.2, "bonded": "C to 2 Mo (×2); C to 1 Mo (×2); H to 1 Mo"}, "top": {"eV_against_the_top_on_the_structures_mesh": 0.0, "parting_C5–H7_Å": 1.5, "bonded": "C to 2 Mo (×2); C to 1 Mo (×2); H to 1 Mo"}, "after": {"eV_against_the_top_on_the_structures_mesh": -0.67, "parting_C5–H7_Å": 2.73, "bonded": "C to 2 Mo (×2); H to 1 Mo; C to 1 Mo (×2); H to 2 Mo"}}, "at_the_top": {"bonds_to_the_slab_Å": {"C1–Mo(s)": [2.41, 2.56], "C3–Mo(s)": [2.21], "C5–Mo(s)": [2.42], "H7–Mo(s)": [1.85], "C14–Mo(s)": [2.33, 2.4]}, "own_bonds_Å": {"C1–C3": 1.44, "C3–C5": 1.45, "C5–C8": 1.52, "C8–C11": 1.53, "C1–C14": 1.48, "C11–C14": 1.54}, "bader_charge_e": -0.93, "bader_charges_e": {"C1": -0.21, "C3": -0.19, "C5": -0.09, "C8": 0.05, "C11": 0.01, "C14": -0.32}, "work_function_eV": {"clean": 4.27, "with_it": 3.63}, "d_band_centre_of_the_bonded_atoms_when_clean_eV": -0.13, "largest_move_of_a_slab_atom_Å": 0.25, "wavenumbers_cm-1": "776i 92 105 112 171 181 275 338 384 496 511 533 687 701 719 773 807 849 876 909 960 979 1057 1076 1091 1141 1169 1196 1237 1275 1306 1318 1342 1364 1386 1421 1547 2622 2706 2822 2891 2919 2965 3029 3068", "structure_Å": "C1 0.00 0.00 1.71; H2 0.45 -1.00 1.88; C3 0.78 1.07 2.29; H4 1.76 0.84 2.72; C5 0.21 2.39 2.42; H6 0.79 3.07 3.06; H7 0.43 3.25 1.20; C8 -1.30 2.53 2.54; H9 -1.67 3.22 1.74; H10 -1.53 3.03 3.50; C11 -2.09 1.23 2.46; H12 -3.13 1.50 2.11; H13 -2.27 0.83 3.48; C14 -1.48 0.08 1.64; H15 -1.93 -0.89 1.92; Mo(s) -0.66 0.02 -0.61; Mo(s) 1.06 1.80 0.23; Mo(s) -3.18 0.41 0.09"}}, "run_times": ["a search for a fragment's poses with the learned potential PET-MAD (99 atoms): 418 s on 16 vCPUs (AMD EPYC).", "a search for a step's saddles with the learned potential PET-MAD (99 atoms): 1,143 s on 16 vCPUs (Intel Xeon).", "rev-vdW-DF2 search for a saddle and its ends in our DFT code, with the learned potential PET-MAD choosing the steps, 2 runs (99 atoms): 1,109 to 1,759 s each on 16 vCPUs (AMD EPYC, Intel Xeon).", "rev-vdW-DF2 relaxation of a slab in our DFT code (84 atoms): 71 s on 16 vCPUs (Intel Xeon).", "rev-vdW-DF2 single point on a slab in our DFT code, with a search for lower electronic states, 3 runs (84 to 99 atoms): 73 to 964 s each on 16 vCPUs (AMD EPYC, Intel Xeon).", "r²SCAN+rVV10 single point on a slab in our DFT code, with a search for lower electronic states, 2 runs (84 to 99 atoms): 220 to 297 s each on 16 vCPUs (AMD EPYC, Intel Xeon).", "optB88-vdW single point on a slab in our DFT code, with a search for lower electronic states, 2 runs (84 to 99 atoms): 70 to 428 s each on 16 vCPUs (AMD EPYC, Intel Xeon).", "RPBE single point on a slab in our DFT code, with a search for lower electronic states, 2 runs (84 to 99 atoms): 80 to 146 s each on 16 vCPUs (AMD EPYC, Intel Xeon).", "searches for saddles and their ends with a learned potential, and not DFT (99 atoms): 22 s on one shared H100.", "rev-vdW-DF2 force constants of an adsorbate by finite differences in our DFT code, 3 runs (99 atoms): 926 to 2,234 s each on 16 vCPUs (AMD EPYC, Intel Xeon)."]}